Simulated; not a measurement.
{"formula": "Sr2YZn4Si4", "space_group": "Immm", "property": "orbital make-up of the electronic states", "method": {"name": "r²SCAN, with Löwdin's projections of the states", "program": "our DFT code", "known_error": "In our tests on 61 crystals, our DFT code and VASP agreed within 0.05 eV on a centre and 1 point on a share nine times in ten, but another choice of orbitals often changes a share by 10 to 60% of itself, and typically moves a centre by 0.1 eV, or by 0.3 for an early metal's d and 0.7 for a metal's p."}, "notes": ["Our DFT code projects the states on free atoms' orbitals, made orthogonal by Löwdin's method, and our own script averages over energy, so counts and shares are approximate.", "A shell's centre is the mean energy of the middle 80% of its filled states, over all its element's atoms, and its marks are the means around their 10% and 90% points. Its count includes its share of the bonds, so a formally empty shell has one too.", "In our tests against measurement (in arXiv:1505.05245 and arXiv:2007.11150), r²SCAN put the d states of Zn and Cd 1.6 to 3.2 eV too high.", "Energies are from the Fermi level, and states are counted down to −17 eV. A shell may have gaps between its marks, so its centre is a mean and needn't be a level. Weight in a distant band can pull a mark far out, and the centre too.", "Densities of states are of both spins, and are converged to about 5%, except beside narrow peaks and in dips. Those at the Fermi level are averaged over about 0.1 eV, so beside a steep edge they take in its tail.", "The rest of the states lies in shells that aren't named, such as most elements' outer s, or in no orbital, as between the atoms. Most metals' empty p shells aren't projected on, so their neighbours' counts and shares take in part of that weight.", "The empty d shell of Sr is projected on for the shares, and not for the counts.", "The d shells of Sr and Y are wide enough to take in part of the neighbours' states, so their weight in the filled states and at the Fermi level can be too high."], "structure": {"cell": {"a": 4.191, "b": 4.256, "c": 24.929}, "sites": [["Sr", "4i", 0, 0, 0.1465], ["Y", "2b", 0, 0.5, 0.5], ["Zn", "4i", 0, 0, 0.4063], ["Zn", "4j", 0.5, 0, 0.2502], ["Si", "4i", 0, 0, 0.3073], ["Si", "4j", 0.5, 0, 0.4536]], "relaxed_in": "r²SCAN", "starting_structure": "a calculated one from the Open Quantum Materials Database"}, "values": {"filled_shells": {"Y 4d": {"electrons_per_atom": 2.3, "centre_eV": -2.16, "lower_mark_eV": -7.4, "upper_mark_eV": -0.2}, "Zn 3d": {"electrons_per_atom": 9.9, "centre_eV": -7.75, "lower_mark_eV": -8.1, "upper_mark_eV": -7.4}, "Si 3p": {"electrons_per_atom": 3.8, "centre_eV": -2.89, "lower_mark_eV": -6.4, "upper_mark_eV": -1.0}}, "states_at_the_fermi_level_per_eV_per_atom": 0.35, "mean_states_per_eV_per_atom_in_ranges_from_the_fermi_level": {"−1.5 to 0 eV": 0.35, "−0.3 to 0 eV": 0.33, "0 to 0.3 eV": 0.31, "0 to 1.5 eV": 0.24}, "shares_at_the_fermi_level_percent": {"Y 4d": 28, "Si 3p": 26, "Sr 4d": 25, "Zn 3d": 2, "the rest": 20}, "states_at_the_fermi_level_per_eV_per_atom_of_its_element": {"Sr 4d": 0.48, "Y 4d": 1.06, "Zn 3d": 0.015, "Si 3p": 0.25}}, "ground_state": {"method": "r²SCAN", "program": "our DFT code", "energy_above_hull_meV_per_atom": 20, "magnetic_order": "none"}, "notes_on_the_results": {"notes": ["Within 1.5 eV of the Fermi level the density of states, per eV and atom and averaged over about 0.1 eV, is highest (0.47) at the lower end of that range. Within 1.5 eV of the Fermi level it is lowest (0.16) at +0.75 eV."]}, "run_times": {"this_property": ["Our DFT code, r²SCAN single point with density of states, 2 runs (11 atoms, 9×9×9 k-mesh, 16×16×16 k-mesh for the density of states): 51 to 59 s each on 16 vCPUs (AMD EPYC).", "Of these, the runs added for the analysis of the shells (methods run: r²SCAN) used 16 vCPU-minutes.", "Of these, the runs added for the analysis of the Fermi level (methods run: r²SCAN) used 14 vCPU-minutes.", "A calculation may also rest on runs that weren't added for it."]}}